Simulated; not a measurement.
{"formula": "CdZn3Se4", "space_group": "Amm2", "property": "point defect", "of": {"defect": "Se vacancy", "site": ["Se", "2b", 0.5, 0, 0.8606]}, "method": {"name": "DD-RSH-CAM supercell at one k-point, with the atoms held where r²SCAN+rVV10 left them after a search in PBEsol, and corrected for its size", "program": "VASP 6.6.1, with our DFT code for the band gap and the permittivities, and pydefect 0.10.1 for the correction", "known_error": "Seven anion vacancies' levels were 0.2 eV from measured ones on average."}, "notes": ["Charges from +2 to −2 were calculated, in a supercell of 48 atoms whose images lie 10.8 Å apart. There, at one mean-value k-point, away from Γ, VASP relaxed 15 defect structures with PBEsol, and then, with r²SCAN+rVV10, the best at each charge that the defect held. A relaxation stops, often at its first step in the second functional, once it is predicted to gain under 4 meV more in the first or 8 meV in the second, and that gain is counted. One that runs out of steps may have up to 50 meV left. The size correction (after Kumagai and Oba) uses a static permittivity of 9.6 to 9.7 by axis. Of three sites it is on the one that is lowest at a charge of +2, by 0.13 and 0.17 eV in PBEsol. Its other charges were started only there, and on another site its levels may differ.", "The remaining notes are on the crystal's structure and ground state.", "The gap in r²SCAN+rVV10 is typically 20 to 30% too narrow, by our tests."], "caution": "The crystal's structure or ground state is in some doubt; see the notes after the results.", "values": {"host_band_gap_eV": 2.61, "stable_charges": [2, 0], "transition_levels": [{"charges": "+2/0", "above_valence_band_eV": 1.07, "below_conduction_band_eV": 1.54}]}, "structure": {"cell": {"a": 4.057, "b": 8.147, "c": 11.548}, "sites": [["Cd", "2a", 0, 0, 0], ["Zn", "2a", 0, 0, 0.4969], ["Zn", "4e", 0.5, 0.2486, 0.2477], ["Se", "2b", 0.5, 0, 0.3722], ["Se", "2b", 0.5, 0, 0.8606], ["Se", "4d", 0, 0.2381, 0.6284]], "relaxed_in": "r²SCAN+rVV10", "starting_structure": "a calculated one from the Materials Project"}, "ground_state": {"method": "r²SCAN+rVV10", "program": "our DFT code", "energy_above_hull_meV_per_atom": 19, "magnetic_order": "none"}, "notes_on_the_results": {"notes": ["VASP then ran DD-RSH-CAM on five of the defect's structures and on the perfect cell, with the atoms held. Those are the states that were stable in r²SCAN or might become so, and the hybrid hasn't tested any other charge. The valence-band top is the perfect cell's highest level, moved by r²SCAN's step from its k-point to the true top, and the gap of 2.6 eV is DD-RSH-CAM's by our DFT code. DD-RSH-CAM's share of exact exchange falls from 100% at short range to 16% at long range, which is the inverse of the crystal's electronic permittivity, and is half way between at 0.4 Å.", "As the Fermi level rises through the gap, the defect's charge goes from +2 to 0. (+2/0) lies 1.07 eV above the valence-band top and 1.54 eV below the conduction-band bottom. It takes more than one electron at once (negative U), and there the charge +1 lies 0.22 eV higher. No negative state was found to be stable in the gap (though the crossing (0/−1) lies only 0.14 eV inside the conduction band).", "Counting from the valence-band top, the study from r²SCAN+rVV10's energies, in HSE06's gap of 2.0 eV, has (+2/0) at 0.62 eV. That puts (+2/0) 1.41 eV below HSE06's conduction-band bottom.", "At a charge of +2, its 2 nearest Zn (at first 2.43 Å away) move about 0.6 Å outwards, and its 2 nearest Cd (at first 2.59 Å away) move about 0.4 Å outwards. At a charge of 0, its 2 nearest Zn (at first 2.43 Å away) move about 0.25 Å outwards, and its 2 nearest Cd (at first 2.59 Å away) move about 0.8 Å inwards.", "The remaining notes are on the crystal's structure and ground state.", "Another structure of this formula, one from the Materials Project in space group P-43m, lies 6 meV per atom below the crystal."]}, "run_times": {"this_property": ["Our DFT code, r²SCAN DFPT permittivity and Born charges with their ground state (8 atoms, 120 k-points, 528-point k-mesh for the density and further k-points of its own for the field's response): 59 s on 16 vCPUs (AMD EPYC).", "Our DFT code, RPA@r²SCAN dielectric matrix at one q-point with its ground state (8 atoms, 2 k-points, 796 empty bands, 150 eV screening cutoff): 19 s on 16 vCPUs (Intel Xeon).", "Our DFT code, DD-RSH-CAM single point (8 atoms, 105 k-points): 2.0 min on 16 vCPUs (Intel Xeon).", "Our DFT code, DD-RSH-CAM's screened stand-in single point with band energies (8 atoms, 105 k-points, bands at 1 k-point): 2.7 min on 16 vCPUs (Intel Xeon).", "Our DFT code, r²SCAN single point, 2 runs (8 atoms): 9 s (54 k-points) and 20 s (224 k-points) on 4 vCPUs (AMD EPYC).", "Our DFT code, r²SCAN single point with band energies, 2 runs (8 atoms, 54 k-points): 8 s (bands at 4 k-points) and 14 s (bands at 76 k-points) on 4 vCPUs (AMD EPYC).", "Our DFT code, HSE06 single point (8 atoms, 54 k-points): 24 s on 16 vCPUs (AMD EPYC).", "Our DFT code, r²SCAN single point with band energies (8 atoms, 96 k-points, bands at 4 k-points): 11 s on 4 vCPUs (Intel Xeon).", "Our DFT code, r²SCAN DFPT Γ-point phonons, permittivity and Born charges with their ground state (8 atoms, 80 k-points, 539-point k-mesh for the density and further k-points of its own for the field's response): 2.6 min on 16 vCPUs (Intel Xeon).", "pydefect, finite-size charge corrections, 20 runs: 1 to 3 s each on 4 vCPUs, summing to 53 s.", "Its runs, timed or not, include those on the perfect crystal, and the semilocal search for the defect's structures."]}}